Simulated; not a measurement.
{"formula": "Ca2NiGa", "space_group": "R3m", "property": "electron–phonon coupling and superconductivity", "method": {"name": "Harmonic phonons and their coupling to the electrons by linear response in r²SCAN, without spin–orbit coupling, and then the isotropic Eliashberg equations, with an assumed μ* of 0.13, the conventional value (arXiv:cond-mat/9604124), which we take at the phonons' root mean square energy", "program": "dft", "known_error": "In our tests on 39 superconductors it gave 0.3 to 5.5 times the measured transition temperature, and typically 1.3 times, on 20 its λ was typically 1.5 times the value inferred from experiment, and a few metals that hardly superconduct, or don't, got transitions of up to 12 K."}, "notes": ["The mesh of phonons stands for a supercell 12 Å wide. The electrons' smearing of 0.4 eV, with which the phonons were calculated, can hide a weak charge-density wave. For the sums over the Fermi surface, the phonons and their coupling were interpolated onto a much denser mesh.", "Spin fluctuations are left out, and if they are strong here they would lower the transition, or remove it.", "In our test, V and two compounds of Ni got three to five times their measured transitions, and other crystals that are rich in V, Cr or Ni may too.", "Our own script gets the gap at 0 K, which is Δ and not 2Δ, from the isotropic transition by Mitrović's fit, the coherence length from that gap, and the penetration depth from λ and the plasma energy, as means over directions for a crystal without defects."], "structure": {"cell": {"a": 4.124, "c": 21.864}, "sites": [["Ca", "3a", 0, 0, 0], ["Ca", "3a", 0, 0, 0.1738], ["Ni", "3a", 0, 0, 0.42], ["Ga", "3a", 0, 0, 0.7536]], "relaxed_in": "r²SCAN+rVV10", "starting_structure": "a calculated one from the Alexandria database"}, "values": {"electron_phonon_coupling_lambda": 0.57, "lambda_by_the_element_that_moves": {"Ca": 0.22, "Ni": 0.17, "Ga": 0.18}, "three_lowest_branches_share_of_lambda_percent": 67, "most_strongly_coupled_share_of_the_zone_that_gives_half_of_lambda_percent": 30, "superconducting_temperature_K": 1.0, "superconducting_temperature_at_other_mu_star_K": {"0.10": 1.6, "0.16": 0.59}, "superconducting_temperature_anisotropic_K": 2.0, "superconducting_temperature_by_mcmillans_formula_K": 1.3, "superconducting_temperature_by_allen_and_dynes_formula_K": 1.3, "superconducting_gap_meV": 0.15, "gap_spread_percent": 140, "london_penetration_depth_nm": 55, "coherence_length_nm": 440, "sommerfeld_coefficient_with_phonon_enhancement_mJ_per_K2_per_mol_of_formula_units": 12, "states_of_both_spins_at_fermi_level_per_eV_per_atom": 0.82, "plasma_energy_eV": 4.5, "root_mean_square_fermi_speed_1e6_m_per_s": 0.51, "coupling_weighted_logarithmic_mean_phonon_energy_meV": 8.3, "coupling_weighted_root_mean_square_phonon_energy_meV": 13, "lambda_times_mean_square_phonon_energy_meV2": 100, "phonon_energy_below_which_half_of_lambda_lies_meV": 8.8, "highest_phonon_energy_meV": 30}, "ground_state": {"method": "r²SCAN+rVV10", "program": "dft", "energy_above_hull_meV_per_atom": 48, "magnetic_order": "none"}, "notes_on_the_results": {"notes": ["The values aren't for the structure given, but for the one to which it relaxes again in r²SCAN without dispersion forces, where its volume is 1.6% larger.", "The anisotropic transition temperature is from equations that let the gap vary over the Fermi surface, and follow the density of states away from the Fermi level. At a quarter of that temperature, the middle 90% of the states at the Fermi level have gaps of 0.07 to 0.38 meV, a spread of 137% of their mean.", "With an eighth of the points on the mesh for the Fermi surface, λ comes out 2% lower, and the transition within 0.1 K. The density of states on the mesh for the Fermi surface is 3% above the converged one, so λ is probably about as much too high. The figure that is given for the states at the Fermi level is the converged one, and not the mesh's. The phonons' own mesh wasn't refined. At q = (0, 0, 1.5) and q = (0.5, 0, 0.5) in the reciprocal axes of the cell that is given, where a distortion would double the primitive cell, the phonons are merely interpolated, so an instability there could be missed."]}, "run_times": {"this_property": ["r²SCAN single point (4 atoms, 108 k-points): 6 s on 4 vCPUs (Intel Xeon).", "r²SCAN relaxation (4 atoms, 392 k-points, 4 steps): 22 s on 4 vCPUs (Intel Xeon).", "r²SCAN relaxation (4 atoms, 2,048 k-points, 4 steps): 17 s on 16 vCPUs (Intel Xeon).", "r²SCAN DFPT electron–phonon coupling with its ground state, Boltzmann resistivity and Eliashberg equations (4 atoms, 432 k-points, 16-point q-mesh, 8,192-point fine k- and q-mesh): 9.4 min on 16 vCPUs (Intel Xeon).", "Together these used 2.6 vCPU-hours."]}}